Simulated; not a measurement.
{"formula": "Cs5Au2OI", "space_group": "Immm", "property": "relaxed structure and formation energy", "method": {"name": "r²SCAN+rVV10", "program": "our DFT code"}, "notes": ["A learned potential took the relaxation's first steps, and DFT finished it. No distortion of lower symmetry was looked for, except any that an order of spins or orbitals brings, so the crystal may be unstable against one.", "The values with spin–orbit coupling rest on a further run, with no atom moved. All the others leave it out. In our tests on six compounds, our DFT code and VASP differed by 0.01 eV per atom on average in the coupling's effect on the formation energy.", "The hull is built from a list of measured and predicted phases of these elements, in the same method. Most of those were relaxed by a learned potential and then loosely by DFT, which in a few left the potential's cell as it was.", "In our tests the cohesive energies of 22 transition metals missed by 0.4 eV per atom on average, and a compound carries its elements' errors in proportion.", "A label such as Cs1 counts that element's sites, in the structure's order.", "The formation energy is relative to bcc Cs, fcc Au, O₂ molecules and solid I₂.", "Our list of phases has no other structure of this formula, so none was compared.", "In our tests on compounds of Rh, Ir, Pd, Pt or Au with oxygen or a halogen, the gap in r²SCAN+rVV10 was typically 30 to 50% narrower than HSE06's, which may itself be too wide."], "structure": {"cell": {"a": 5.67, "b": 8.117, "c": 16.942}, "sites": [["Cs", "2a", 0, 0, 0], ["Cs", "8l", 0, 0.2607, 0.3779], ["Au", "4i", 0, 0, 0.206], ["O", "2b", 0, 0.5, 0.5], ["I", "2d", 0.5, 0, 0.5]], "relaxed_in": "r²SCAN+rVV10", "before_relaxation": {"source": "a calculated one from the Alexandria database", "space_group": "Immm", "cell": {"a": 5.863, "b": 8.538, "c": 17.391}, "sites": [["Cs", "2a", 0, 0, 0], ["Cs", "8l", 0, 0.2657, 0.3787], ["Au", "4i", 0, 0, 0.2071], ["O", "2b", 0, 0.5, 0.5], ["I", "2d", 0.5, 0, 0.5]]}}, "values": {"formation_energy_eV_per_atom": -0.905, "energy_above_hull_meV_per_atom": 73, "cohesive_energy_eV_per_atom": 2.66, "band_gap_eV": 1.1, "gap_is_direct": false, "least_direct_gap_eV": 1.15, "density_g_per_cm3": 5.12, "volume_Å3_per_atom": 43.32, "magnetic_order": "none", "formation_energy_with_spin_orbit_eV_per_atom": -0.874, "band_gap_with_spin_orbit_eV": 1.07, "least_direct_gap_with_spin_orbit_eV": 1.09, "dimensions_of_bonding": 3, "is_polar": false, "nearest_neighbours_Å": {"Cs–O": 2.84, "Cs–Au": 3.49, "Cs–I": 4.06}, "neighbours": {"Cs1": "2 O at 2.84 Å (180° apart), 2 Au at 3.49 Å, 8 Cs at 4.01 Å and 2 I at 4.06 Å", "Cs2": "1 O at 2.84 Å, 3 Au (1 at 3.60 and 2 at 3.72 Å), 3 Cs (1 at 3.89 and 2 at 4.01 Å) and 2 I at 4.10 Å", "Au": "7 Cs (1 at 3.49, 2 at 3.60 and 4 at 3.72 Å)", "O": "6 Cs at 2.84 Å [OCs₆ octahedron, angles 86 to 94°]", "I": "10 Cs (2 at 4.06 and 8 at 4.10 Å)"}, "lowest_mixture_of_other_formulas": [{"formula": "Cs3OI", "space_group": "P6_3/mmc", "share_of_atoms": 0.556, "formation_energy_eV_per_atom": -1.504, "structure_is_from": "the Materials Project"}, {"formula": "CsAu", "space_group": "Cmcm", "share_of_atoms": 0.444, "formation_energy_eV_per_atom": -0.321, "structure_is_from": "Alexandria"}], "energy_above_that_mixture_meV_per_atom": 73}, "notes_on_the_results": {"notes": ["The CsAu in the mixture lies 4 meV per atom below a measured form, which is in space group Pm-3m (COD 1517937).", "No moments survive from a start with parallel spins.", "The band gap is indirect, from the zone-boundary point k = (0, 0.5, 0.5) to the zone-boundary point k = (0.5, 0.5, 0). The least direct gap lies at a point near k = (0, 0.28, 1). Here k is in the reciprocal axes of the conventional cell."], "on_the_method": {"known_error": "On compounds with a large volume per atom in our tests, it missed measured formation enthalpies by 0.06 eV per atom and volumes by 1.7% on average. Its competing phases and elements may have used any of our builds. Put on one zero, their energies agreed within 0.13 meV per atom in nine of ten, but about one magnetic run in fifty ended in another state."}}, "run_times": {"relaxation_and_ground_state": ["The learned potential PET-MAD, first guess at the structure, which DFT may not use (9 atoms): 9 s on 4 vCPUs (Intel Xeon).", "Our DFT code, r²SCAN+rVV10 single point, 2 runs (9 atoms): 15 s (16 k-points) and 25 s (24 k-points, spin-polarised) on 4 vCPUs (Intel Xeon).", "Our DFT code, r²SCAN+rVV10 relaxation (9 atoms, 24 k-points, 5 steps): 25 s on 4 vCPUs (Intel Xeon).", "Our DFT code, r²SCAN+rVV10 relaxation (9 atoms, 120 k-points, 2 steps): 12 s on 16 vCPUs (Intel Xeon).", "Our DFT code, r²SCAN+rVV10 single point with band energies, 2 runs (9 atoms, 24 k-points): 12 s (bands at 60 k-points) and 14 s (bands at 45 k-points) on 16 vCPUs (Intel Xeon).", "Our DFT code, r²SCAN+rVV10 single point with band energies (9 atoms, 24 k-points, bands at 20 k-points): 18 s on 4 vCPUs (Intel Xeon).", "Our DFT code, r²SCAN+rVV10+SOC single point with band energies (9 atoms, 16 k-points, bands at 9 k-points): 8 s on 16 vCPUs (Intel Xeon).", "Together these used 18 vCPU-minutes."]}}